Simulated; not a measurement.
{"material": "amorphous Si₆₈La₂₆B₆ oxynitride with 45% N", "nominal_atomic_percent": {"B": 2.4, "La": 10.39, "N": 27.01, "O": 33.02, "Si": 27.18}, "how_its_cells_were_made": "The learned potential PET-MAD-S 1.6 cooled 6 melts of about 100 atoms (starting temperature 4000 to 4400 K) at 110 to 120 K/ps, with its pressure corrected to DFT's, to 45% of their starting temperature, and then to 300 K in a few ps. VASP, in r²SCAN+rVV10 without spin, then relaxed each glass's atoms and volume at 0 K. Springs kept the hot anions from pairing. So fast a quench leaves more disorder than a real glass has, and the composition may really crystallise or unmix.", "cell": "Number 5 of 6. One cell's values scatter about the glass's.", "atoms_in_the_cell": {"B": 2, "La": 10, "N": 28, "O": 34, "Si": 29}, "structure": {"method": "A learned potential's quench, last relaxed in r²SCAN+rVV10 by our DFT code.", "cubic_cell_side_angstrom": 11.182, "positions_angstrom": {"B": [[9.15, 3.69, 8.78], [8.25, 10.31, 8.78]], "La": [[9.84, 6.89, 9.34], [7.77, 5.85, 2.71], [2.44, 6.36, 0.98], [10.25, 1.94, 5.37], [8.01, 10.25, 2.9], [6.03, 6.76, 6.65], [4.85, 9.98, 10.46], [2.87, 2.49, 5.22], [3.11, 2.17, 0.45], [2.32, 7.67, 7.33]], "N": [[0.45, 3.61, 3.56], [6.31, 3.7, 9.59], [1.44, 3.48, 9.49], [1.15, 5.74, 5.39], [7.68, 5.39, 0.12], [4.83, 5.5, 11.16], [10.31, 10.29, 2.0], [9.92, 7.14, 6.23], [9.58, 8.48, 0.06], [10.18, 4.48, 5.8], [3.49, 2.1, 7.75], [9.83, 4.14, 10.03], [9.31, 10.3, 5.18], [8.69, 2.34, 8.67], [6.94, 0.32, 5.19], [5.84, 6.41, 9.01], [8.29, 4.53, 7.81], [8.46, 10.99, 10.03], [10.58, 1.57, 10.5], [0.03, 8.5, 4.16], [10.05, 1.68, 2.75], [0.47, 5.77, 8.04], [2.31, 6.89, 3.26], [8.03, 2.91, 5.43], [7.92, 2.35, 0.08], [6.17, 2.23, 7.29], [5.23, 1.28, 10.0], [5.3, 2.92, 0.99]], "O": [[6.72, 9.22, 6.33], [0.08, 8.43, 8.53], [7.52, 5.54, 5.29], [8.47, 7.92, 3.76], [3.74, 6.71, 5.69], [0.52, 3.32, 0.88], [10.99, 11.05, 8.56], [1.48, 0.73, 2.05], [5.63, 5.28, 2.56], [0.6, 10.19, 10.96], [3.02, 5.81, 8.99], [0.99, 2.15, 7.01], [0.65, 9.85, 6.37], [0.4, 0.08, 4.26], [3.2, 4.26, 1.62], [3.59, 0.68, 3.55], [5.26, 1.93, 4.75], [5.79, 10.72, 2.97], [4.48, 10.47, 5.44], [0.77, 8.18, 1.51], [10.2, 6.06, 3.62], [9.42, 4.1, 1.66], [2.25, 9.77, 8.31], [2.32, 9.57, 3.07], [0.85, 5.89, 10.58], [1.83, 1.02, 9.63], [8.27, 10.87, 7.57], [5.2, 10.96, 7.95], [3.73, 7.86, 10.41], [3.33, 4.46, 4.48], [7.97, 8.96, 9.1], [4.57, 8.53, 7.41], [6.92, 9.39, 0.47], [3.56, 10.93, 1.01]], "Si": [[11.12, 0.4, 2.65], [8.26, 9.39, 10.75], [8.47, 4.44, 6.03], [5.19, 9.85, 6.76], [11.16, 4.94, 4.39], [0.4, 0.3, 10.01], [1.34, 8.25, 3.11], [7.9, 10.41, 6.05], [1.45, 5.21, 9.23], [6.18, 2.46, 10.83], [0.04, 3.17, 10.49], [8.61, 3.99, 0.19], [7.19, 3.17, 8.24], [2.72, 5.95, 4.63], [10.94, 9.93, 5.03], [1.94, 2.17, 8.34], [2.81, 10.96, 2.44], [4.94, 1.44, 8.28], [6.34, 5.28, 10.24], [4.35, 6.48, 9.84], [9.86, 7.46, 4.56], [10.7, 3.13, 2.24], [11.0, 5.88, 6.53], [4.83, 4.47, 1.42], [8.89, 1.44, 10.16], [0.67, 9.82, 8.0], [6.68, 1.94, 5.66], [5.21, 0.27, 4.27], [10.86, 9.27, 0.82]]}}, "density": {"method": "The volume that VASP's r²SCAN+rVV10 gave after the learned potential's quench.", "known_error": "It was 4% from the measured density (root mean square) in 45 oxide glasses and dense films.", "g_per_cm3": 3.75}, "thermal_conductivity": {"method": "Calculated by the harmonic theory of Allen and Feldman, in r²SCAN+rVV10 without spin, by our plane-wave PAW DFT code. That relaxed the cell's atoms again at its volume, to 0.003 eV/Å, and found its force constants by perturbation theory, at 500 eV and Γ. They were interpolated to 4×4×4 wavevectors, with the long-ranged forces of the Born charges. A mode's diffusivity sums its couplings to the others by the heat flux, and we gave that sum's delta function a Gaussian's standard deviation of 1.5 meV, which is four spacings of the lower half of the modes. The modes have Bose–Einstein statistics, and the structure is frozen at every temperature. Anharmonicity, the long free paths of sound waves, any electrons' heat and a film's interfaces are left out.", "known_error": "It usually reads low, and it failed its check on films. For about 55 bulk oxide glasses at room temperature, it gave a median 0.8 of the measured value, and 0.65 to 1.1 for eight in ten. About a quarter of those were measured as diffusivities, which we multiplied by our own heat capacities. For 19 oxide and nitride films the median was 0.8 too, but that range was 0.5 to 1.6, and it predicted the changes between one laboratory's films no better than assuming none. In–Zn and In–Ga–Zn oxides read 0.45 to 0.75, and no oxide of Hf or Zr could be checked. Other temperatures are nearly unchecked, and the cold values can be much lower still, as Si₃N₄'s was at 100 K.", "cautions": ["Some of these results are doubtful; see the notes after them."], "at_300_k_w_per_m_k": 0.67, "along_x_y_and_z_at_300_k_w_per_m_k": [0.725, 0.621, 0.665], "by_temperature_w_per_m_k": {"100 K": 0.305, "150 K": 0.437, "200 K": 0.537, "250 K": 0.612, "300 K": 0.67, "400 K": 0.749, "500 K": 0.798, "600 K": 0.83}, "notes_on_the_results": {"cautions": ["In this cell, some interpolated modes away from Γ are imaginary, and are left out."]}}, "dielectric_response": {"method": "Perturbation theory in r²SCAN+rVV10 by our DFT code, on a shifted 2×2×2 mesh, with the ions' part from the harmonic modes at Γ. One soft mode can dominate that part in a cell.", "known_error": "These weren't themselves checked against measurements. In 356 oxide cells both constants were a median 2% above those of a method in VASP, whose static constant erred by about 25% against measured oxides. That one was 1.6 to 1.8 times too high for five of nine films with much La or Zr, and only 0.4 to 0.6 of the four highest measured constants, those of Nb₂O₅, SrTa₂O₆, LaLuO₃ and a bismuth borate.", "electronic_dielectric_constant": 3.47, "static_dielectric_constant": 10.9, "mean_born_charges_e": {"B": 1.76, "La": 4.01, "N": -2.33, "O": -2.05, "Si": 3.16}}, "run_times": ["r²SCAN+rVV10 relaxation, perturbation theory with a field and Allen–Feldman sums in our DFT code (103 atoms): 455 s on 16 vCPUs (AMD EPYC)."]}